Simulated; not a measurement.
{"formula": "NiPt(BO3)2", "space_group": "R-3", "property": "phonon spectrum", "method": {"name": "harmonic phonons by finite displacements in r²SCAN+U", "program": "The DFT code for the forces and phonopy 4.13 for the interpolation, with our own scripts for the force constants and sums", "known_error": "In our tests of r²SCAN on magnetic insulators, mostly with a U, the highest optical frequency at Γ, without any longitudinal shift, was typically 1% from the measured one and at worst 35% (17 crystals), and the entropy, which lacks the spins' part, up to 22% too low (4)."}, "notes": ["The force constants are from frozen waves at 4 distinct wavevectors, on a superlattice that is at least 9 Å across.", "The LO–TO splitting is from Born charges and ε∞ found by perturbation theory with PBEsol+U, on the crystal as relaxed in PBEsol+U, with a U of 6.2 eV on Ni, so the longitudinal modes and the highest frequency are less sure than the rest.", "The optical frequencies at Γ are without the shift of the longitudinal modes.", "On a superlattice under 10 Å across the displacements may be off by 5% or more, since it has few of the long waves on which they rest.", "The sums over the modes are given whether or not the crystal survives to each temperature, and leave out anharmonicity, thermal expansion and the spins' part.", "An instability between the calculated wavevectors could be missed, as could a weak one to a uniform strain.", "The Debye temperature is that of a Debye spectrum with the same mean frequency, and can lie far from the usual one, which rests on the sound waves.", "The dispersion's lines are in the reciprocal axes of the conventional cell, and run from Γ up to the wave that doubles the primitive cell. A point with * is interpolated, which is least sure for the lowest branches, and can make a real mode imaginary. At ζ = 0 the longitudinal modes have their shift for that direction. On a superlattice under 10 Å across, a low mode with * can be off by half or more, as one was in our test of HfVGe.", "Wavevectors q are in the reciprocal axes of the conventional cell.", "The values leave out spin–orbit coupling.", "The remaining notes are on the crystal's structure and ground state.", "In our tests on oxides of divalent Mn or Ni, the gap in r²SCAN with a U was mostly too narrow, by up to 1.8 eV.", "r²SCAN+U can choose the wrong magnetic order, or give one to a crystal that really has none."], "caution": "The crystal's structure or ground state is in some doubt; see the notes after the results.", "values": {"has_imaginary_modes": false, "highest_frequency_cm-1": 1356, "optical_frequencies_at_gamma_cm-1": [228, 228, 234, 270, 270, 288, 288, 295, 346, 439, 439, 455, 455, 477, 501, 678, 678, 697, 697, 719, 728, 935, 961, 1239, 1239, 1295, 1295], "highest_longitudinal_frequency_at_gamma_cm-1": 1353, "frequencies_at_zone_boundary_cm-1": {"q = (0, 0, 3/2)": [95, 95, 147, 178, 178, 220, 287, 287, 313, 313, 318, 336, 430, 430, 458, 458, 485, 495, 685, 685, 689, 689, 743, 763, 944, 953, 1245, 1245, 1287, 1287], "q = (1/2, 0, 1/2)": [124, 151, 169, 194, 197, 222, 228, 273, 292, 327, 336, 357, 423, 427, 437, 437, 481, 490, 675, 681, 691, 713, 719, 724, 950, 960, 1250, 1271, 1298, 1342], "q = (0, 1/2, 1)": [129, 150, 168, 199, 209, 211, 246, 256, 304, 321, 342, 377, 412, 414, 432, 443, 477, 489, 669, 686, 689, 708, 717, 733, 949, 963, 1253, 1263, 1288, 1356]}, "dispersion_cm-1": {"(ζ, 0, 0)": {"ζ = 0": [0, 0, 0, 228, 232, 234, 270, 272, 288, 288, 295, 346, 439, 439, 455, 477, 478, 501, 678, 678, 697, 709, 719, 728, 935, 961, 1239, 1295, 1295, 1353], "ζ = 3/4*": [98, 113, 150, 206, 208, 220, 253, 284, 288, 318, 330, 347, 426, 432, 443, 450, 484, 492, 677, 679, 694, 699, 727, 739, 948, 953, 1259, 1272, 1297, 1309], "ζ = 3/2": [129, 150, 168, 199, 209, 211, 246, 256, 304, 321, 342, 377, 412, 414, 432, 443, 477, 489, 669, 686, 689, 708, 717, 733, 949, 963, 1253, 1263, 1288, 1356]}, "(ζ, ζ, 0)": {"ζ = 0": [0, 0, 0, 228, 232, 234, 270, 272, 288, 288, 295, 346, 439, 439, 455, 477, 478, 501, 678, 678, 697, 709, 719, 728, 935, 961, 1239, 1295, 1295, 1353], "ζ = 1/3*": [135, 164, 165, 182, 220, 225, 231, 250, 296, 334, 339, 357, 417, 428, 432, 439, 480, 482, 674, 686, 690, 703, 722, 723, 957, 957, 1255, 1279, 1306, 1323], "ζ = 1/2": [129, 150, 168, 199, 209, 211, 246, 256, 304, 321, 342, 377, 412, 414, 432, 443, 477, 489, 669, 686, 689, 708, 717, 733, 949, 963, 1253, 1263, 1288, 1356]}, "(0, 0, ζ)": {"ζ = 0": [0, 0, 0, 228, 228, 258, 270, 270, 288, 288, 311, 346, 439, 439, 455, 455, 484, 501, 678, 678, 697, 697, 728, 770, 935, 962, 1239, 1239, 1295, 1295], "ζ = 3/4*": [60, 60, 94, 205, 205, 243, 277, 277, 303, 303, 313, 342, 434, 434, 458, 458, 484, 498, 680, 680, 694, 694, 735, 767, 939, 959, 1242, 1242, 1292, 1292], "ζ = 3/2": [95, 95, 147, 178, 178, 220, 287, 287, 313, 313, 318, 336, 430, 430, 458, 458, 485, 495, 685, 685, 689, 689, 743, 763, 944, 953, 1245, 1245, 1287, 1287]}}, "density_of_states": {"bin_width_cm-1": 100, "percent_of_modes": [2, 11, 17, 11, 20, 0, 11, 9, 0, 7, 0, 0, 10, 4]}, "mean_frequency_cm-1": 560, "mean_frequency_by_element_cm-1": {"Ni": 222, "Pt": 207, "B": 898, "O": 563}, "debye_temperature_of_the_mean_frequency_K": 1075, "widest_gap_cm-1": 276, "branch_groups": [{"branches": 12, "range_cm-1": [0, 377], "kinetic_energy_percent": {"O": 50, "Ni": 24, "Pt": 22}}, {"branches": 6, "range_cm-1": [412, 501], "kinetic_energy_percent": {"O": 73, "B": 19}}, {"branches": 6, "range_cm-1": [669, 770], "kinetic_energy_percent": {"O": 76, "B": 23}}, {"branches": 2, "range_cm-1": [935, 963], "kinetic_energy_percent": {"O": 99}}, {"branches": 4, "range_cm-1": [1239, 1356], "kinetic_energy_percent": {"B": 72, "O": 28}}], "zero_point_energy_meV_per_atom": 104.2, "vibrational_free_energy_meV_per_atom": {"50 K": 104, "100 K": 104, "200 K": 98, "298 K": 88, "600 K": 27, "1000 K": -104}, "vibrational_entropy_J_per_K_mol_atoms": {"50 K": 0.4, "100 K": 2.3, "200 K": 7.6, "298 K": 12.8, "600 K": 25.5, "1000 K": 36.8}, "isochoric_heat_capacity_J_per_K_mol_atoms": {"50 K": 1.2, "100 K": 4.7, "200 K": 10.9, "298 K": 15.0, "600 K": 20.9, "1000 K": 23.2}, "isochoric_specific_heat_at_298_K_J_per_g_K": 0.404, "mean_on_site_force_constant_N_per_m": {"Ni": 191, "Pt": 715, "B": 614, "O": 379}, "rms_displacement_along_one_axis_at_298_K_Å": {"Ni": 0.061, "Pt": 0.046, "B": 0.063, "O": 0.068}, "rms_displacement_along_one_axis_at_0_K_Å": {"Ni": 0.038, "Pt": 0.024, "B": 0.049, "O": 0.05}, "rms_displacement_by_axis_at_298_K_Å": {"Ni": {"c": 0.065, "perpendicular to c": 0.059}, "Pt": {"c": 0.052, "perpendicular to c": 0.043}, "B": {"c": 0.071, "perpendicular to c": 0.058}, "O": {"c": 0.079, "perpendicular to c": 0.062}}}, "structure": {"cell": {"a": 4.649, "c": 14.558}, "sites": [["Ni", "3a", 0, 0, 0], ["Pt", "3b", 0, 0, 0.5], ["B", "6c", 0, 0, 0.2459], ["O", "18f", 0.0033, 0.2971, 0.2478]], "relaxed_in": "r²SCAN+U (U = 2.4 eV on Ni)", "starting_structure": "a guess, made by putting other elements into another crystal's structure, and relaxing or resizing it with learned potentials"}, "ground_state": {"method": "r²SCAN+U", "program": "dft", "energy_above_hull_meV_per_atom": 0, "magnetic_order": "ferromagnetic", "kind_of_order_is_decided_in_this_method": false}, "notes_on_the_results": {"notes": ["The zone's boundary is listed only where a wave doubles the cell. The softest mode there has 71% of its kinetic energy on Pt and 24% on O, and moves the atoms mostly perpendicular to c. Pt moves furthest.", "The forces are those of its calculated ferromagnetic order at 0 K.", "The remaining notes are on the crystal's structure and ground state.", "The magnetic order is undecided, since the lowest states are too close to rank with confidence.", "The gap depends on the order: in r²SCAN+U and on the same k-points, another state, with opposed spins and no net moment, has a gap that is 0.05 eV wider."]}, "run_times": {"this_property": ["r²SCAN+U single point (10 atoms, 200 k-points, spin-polarised): 9 s on 4 vCPUs (AMD EPYC).", "r²SCAN+U single point, 50 runs (spin-polarised): from 7 s (10 atoms, 200 k-points) to 42 s (20 atoms, 100 k-points) on 16 vCPUs, summing to 16 min.", "PBEsol+U single point, 2 runs (10 atoms, spin-polarised): 4 s (100 k-points) and 7 s (448 k-points) on 4 vCPUs (AMD EPYC).", "PBEsol+U relaxation (10 atoms, 100 k-points, spin-polarised, 5 steps): 6 s on 4 vCPUs (AMD EPYC).", "PBEsol+U single point with band energies (10 atoms, 448 k-points, bands at 141 k-points, spin-polarised): 10 s on 16 vCPUs (AMD EPYC).", "PBEsol+U single point with band energies, 2 runs (10 atoms, 448 k-points, spin-polarised): 8 s (bands at 38 k-points) and 9 s (bands at 49 k-points) on 4 vCPUs (AMD EPYC).", "PBEsol+U DFPT permittivity and Born charges with their ground state (10 atoms, 196 k-points, further k-points of its own for the field's response, spin-polarised): 22 s on 16 vCPUs (AMD EPYC).", "phonopy, phonon spectrum and thermal properties from given force constants (10 atoms): 5 s on 4 vCPUs (Intel Xeon).", "phonopy, phonon density of states from given force constants (10 atoms): 3 s on 4 vCPUs (Intel Xeon).", "phonopy, phonon dispersion from given force constants (10 atoms): 1 s on 4 vCPUs (Intel Xeon).", "Together these used 4.4 vCPU-hours."]}}